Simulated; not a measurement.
{"property": "adsorption energy", "adsorbate": "W(CO)6", "adsorbate_name": "hexacarbonyltungsten", "adsorbate_formula": "C6O6W", "surface": "bare amorphous InGaZnO₄", "series": ["Adsorption of compounds of W on bare amorphous InGaZnO₄, changing the ligands"], "definition": "The energy of the slab with one adsorbate, less those of the relaxed clean slab and the free adsorbate, so that a negative one means binding. It has no zero-point, thermal or spin–orbit term.", "method": "Plane-wave PAW DFT, with a dipole correction and Gaussian smearing of 0.01 eV, extrapolated to none. r²SCAN+rVV10 relaxed the slabs at a cutoff of 570 eV with the Γ point. rev-vdW-DF2, RPBE-D3, HSE06-D3 and ωB97M-V are self-consistent single points on those structures, at 510 eV (570 for ωB97M-V). D3 is the dftd3 library's, with zero damping for RPBE and Becke–Johnson damping for HSE06. The free adsorbate is in a box, at Γ, relaxed from a conformer that the learned potential OrbMol chose. The DFT code's cutoffs are the middle of a smooth edge, and its single points have its search for lower electronic states. The slab's runs have no spin, and that with the adsorbate was tested for a magnetic state.", "slab": "The slab was cut from a glass that the learned potential PET-MAD-S 1.6 quenched from the melt, and that r²SCAN+rVV10 relaxed to zero stress. Its lower part is held, and carries three split water molecules. That potential placed the water, and annealed the slab, and r²SCAN+rVV10 then chose among several forms. Its cell has 51 O, 12 Zn, 12 In, 12 Ga and 6 H, and one adsorbate on one side, which is 0.86 per nm².", "search": "The learned potential PET-MAD with D3 and another learned potential proposed poses from 240 starts and 64 further moves. DFT took a few steps in 10 trials, and went on to relax 3. The search was for the whole molecule, and didn't look for its reactions, whose products may lie much lower. Starts were put in contact, so a barrier may lie between the gas and a structure here.", "known_errors": "Against 25 measured energies of small molecules on bare MgO, TiO₂ and ZnO, r²SCAN+rVV10 passed our check. It missed them by 0.12 eV on average (20% of their mean), always binding too strongly, and changes between like cases by 0.08 eV (23%). The other methods' errors in the energies were 9% in rev-vdW-DF2, 17% in RPBE-D3, 24% in HSE06-D3 and 19% in ωB97M-V. None of those adsorbates had W, so this case counts as unchecked. In 76 adsorptions of molecules on silicon and, less often, its oxide and nitride, mostly weak ones, the mean differences from our values corrected to CCSD(T) were 8% (0.05 eV) for r²SCAN+rVV10, 10% for rev-vdW-DF2, 12% for ωB97M-V, 15% for RPBE-D3 and 17% for HSE06-D3. In 70 random cases, two searches that were at least as thorough as this one differed by over 0.05 eV in five (by up to 1.2 eV, or about 50%), and in a sixth only one of them found a minimum with the molecule whole. So a lower structure is missed in a few per cent or more. In 25 cases, 1.3 to 2 times the area moved the energy by 0.02 eV on average (1%), and 0.19 at most. In 27 cases on nine crystalline faces, a slab half as thick again moved it by 0.01 eV on average (1%) and 0.08 at most, but on rutile TiO₂(110) the thickness moved it by up to 0.3 eV (12%). ", "notes": ["This is one patch of 1.2 nm² of one glass, whose sites differ from each other and from other patches'."], "adsorption_energy_eV": {"r²SCAN+rVV10": -1.41, "rev-vdW-DF2": -0.88, "RPBE-D3": -0.64, "HSE06-D3": -1.44, "ωB97M-V": -1.43}, "agreement": "The 5 functionals agree on the sign. They span 0.80 eV, or 57% of r²SCAN+rVV10's value.", "in_r²SCAN+rVV10": {"geometry": {"about": "A bond here is a distance within 0.4 Å of the sum of two covalent radii, or 0.3 Å with H.", "binding": "Its W is bonded to 1 Ga of the surface; 1 of its C is bonded to 1 O of the surface; 1 of its O is bonded to 1 Zn of the surface. Within the slab 1 Ga–O bond opened.", "bonds_to_the_surface": {"adsorbate W (which had bonds to 6 C) to surface Ga (which had bonds to 4 O)": {"ang": [2.72], "bond_index_ICOBI": [0.34]}, "adsorbate C (which had bonds to 1 O and 1 W) to surface O (which had bonds to 2 Ga)": {"ang": [1.31], "bond_index_ICOBI": [1.25]}, "adsorbate O (which had bonds to 1 C) to surface Zn (which had bonds to 3 O)": {"ang": [2.05], "bond_index_ICOBI": [0.17]}}, "height_of_its_lowest_O_over_the_outermost_O_ang": -1.01, "its_most_changed_bonds_free_and_adsorbed_ang": {"W–C": [[2.048, 2.276], [2.048, 2.005], [2.048, 2.073], [2.048, 2.028]], "C–O": [[1.142, 1.257], [1.142, 1.152], [1.142, 1.137], [1.142, 1.143]]}, "angles_free_and_adsorbed_deg": {"at its bonded C": [[179.9], [126.3]]}, "largest_move_in_the_slab_but_for_H_ang": {"O": 1.2}, "shortest_distance_to_its_periodic_images_ang": 5.57}, "parts_of_the_energy_eV": {"straining_the_slab": 3.84, "straining_the_adsorbate": 2.37, "between_its_periodic_images_without_the_slab": -0.01, "joining_the_two_in_those_shapes": -7.61}, "rVV10's_term_within_the_whole_eV": -0.7, "bader_charges_e": {"net_on_the_adsorbate's_atoms": 0.26, "at_its_closest_bonds_before_and_after": {"adsorbate W (which had bonds to 6 C)": [1.63, 1.55], "surface Ga (which had bonds to 4 O)": [1.89, 1.52], "adsorbate C (which had bonds to 1 O and 1 W)": [0.9, 1.29], "surface O (which had bonds to 2 Ga)": [-1.22, -1.25]}}, "dipole_of_the_free_adsorbate_debye": 0.0, "shift_of_the_vacuum_level_on_adsorption_eV": -0.54, "other_relaxed_structures": [{"binding": "No atom of it is within bonding distance of the surface, and it has no ordinary hydrogen bond.", "energy_from_the_same_zero_eV": -0.99}], "structure": {"about": "In Å, from the slab's nearest atom, with z along the outward normal.", "cell_ang": [[10.829, 0.0, 0.0], [0.318, 10.751, 0.0], [0.0, 0.0, 32.0]], "adsorbate": ["W -2.13 2.12 0.42", "C -3.42 3.05 -0.80", "O -4.19 3.69 -1.35", "C -3.67 2.50 1.68", "O -4.55 2.69 2.39", "C -1.21 3.94 0.45", "O -0.66 4.94 0.38", "C -2.90 0.24 0.08", "O -3.32 -0.78 -0.19", "C -0.09 1.30 -0.14", "O 0.92 1.97 -0.47", "C -1.17 1.66 2.20", "O -0.67 1.47 3.20"], "nearest_atoms_of_the_slab": ["O 0.00 0.00 0.00", "Zn 1.13 3.32 -2.00", "Ga -1.49 1.71 -2.19", "Ga 0.53 -0.79 -1.62", "Zn -6.37 2.94 -2.70", "O -0.32 0.30 -2.76", "O 2.48 2.09 -2.88", "O -5.67 1.30 -1.99", "O -6.51 4.77 -2.75", "O -3.56 5.04 -3.87", "O -3.94 6.68 -1.26", "O -0.63 3.20 -2.79", "In -5.86 6.25 -1.48", "Zn 3.48 0.59 -1.95", "O 2.38 -0.76 -1.51", "Zn -4.42 1.06 -3.42", "O -5.39 2.80 -4.43", "Ga -3.19 6.62 -2.87", "O 1.51 5.17 -2.30", "O -1.37 6.20 -2.76", "O -2.55 1.10 -3.59", "Ga 0.38 6.59 -2.62", "Ga -5.02 4.57 -4.91"]}}, "orbital_levels_from_the_vacuum_eV": {"about": "A thin slab's edges differ from a thick crystal's, and may be those of either face. An empty level within 1.2 eV of the vacuum is left out.", "r²SCAN+rVV10": {"clean_slab_over_the_whole_zone": {"highest_filled": -7.22, "lowest_empty": -5.28}, "free_adsorbate": {"highest_filled": -6.6, "lowest_empty": -2.74}, "with_the_adsorbate_on_the_mesh": {"highest_filled": -6.58, "lowest_empty": -4.69, "shares_of_those_on_the_adsorbate": [0.91, 0.02]}}, "HSE06": {"clean_slab_over_the_whole_zone": {"highest_filled": -8.01, "lowest_empty": -4.99}, "free_adsorbate": {"highest_filled": -6.92, "lowest_empty": -2.38}, "with_the_adsorbate_on_the_mesh": {"highest_filled": -6.95, "lowest_empty": -4.37, "shares_of_those_on_the_adsorbate": [0.94, 0.02]}}}, "runs_below": "They are those on the slab with its adsorbate, and any that ran out of memory. The references' had like inputs, and are left out with their warnings. The first steps were stopped after six on purpose, which the DFT code can call a failure.", "run_times": ["relaxations with a learned potential, and not DFT (106 atoms): 47 s on one shared H100.", "search for poses with the learned potential PET-MAD-S 1.6.0 and D3 (106 atoms): 1,293 s on 16 vCPUs (AMD EPYC).", "r²SCAN+rVV10 first steps from several poses in the DFT code, 3 runs (106 atoms): 348 to 1,341 s each on 8 vCPUs (AMD EPYC, Intel Xeon).", "r²SCAN+rVV10 relaxation, 3 runs (106 atoms): 266 to 281 s each on 8 vCPUs (AMD EPYC, Intel Xeon).", "r²SCAN+rVV10 single point, 3 runs (106 atoms): 182 to 361 s each on 8 vCPUs (AMD EPYC, Intel Xeon).", "rev-vdW-DF2 and RPBE single points (106 atoms): 53 s on 8 vCPUs (AMD EPYC).", "HSE06 single point (106 atoms): 1,067 s on 8 vCPUs (Intel Xeon).", "run in the DFT code that needed more memory: 549 s on 8 vCPUs (AMD EPYC).", "ωB97M-V single point (106 atoms): 532 s on 16 vCPUs (AMD EPYC)."]}